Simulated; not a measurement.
{"material": "amorphous B₇₇N₂₃ at 2.169 g/cm³", "family": "covalent amorphous films", "design": {"base": "B", "second": "N", "second_percent": 23, "third": null, "third_percent": 0, "fourth": null, "fourth_percent": 0, "packing": 74}, "nominal_atomic_percent": {"B": 77.0, "N": 23.0}, "method": "One cell of this glass, which learned potentials quenched from the melt and DFT then relaxed. One cell's values scatter about the glass's. Springs hindered gas molecules from forming while it was hot, and where there is Si they also hinder any O from bonding to C or H. The density is an input. So fast a quench leaves far more dangling bonds than a real film has, and the composition may really crystallise or unmix. VASP then calculated the cells in r²SCAN+rVV10 at one k-point, without spin. A cell counts as relaxed if no force is over 0.15 eV/Å. A learned potential proposes how the ions follow a strain or a field, and directions in which it slides are pinned. That can leave one cell's modulus a fifth too high. The moduli are Voigt's averages, an upper bound. Neighbours are counted within 0.4 Å of the sum of their covalent radii but not across four-membered rings, and their means are over the atoms other than hydrogen. The mean bond length averages each kind of bond's median, and leaves out bonds to hydrogen. The formation energy is from the elements' crystals and molecules, whose runs had their own cutoff and k-meshes, with no correction. The electrons' responses are plain r²SCAN's. The spectrum is of independent electrons on a finer mesh, with the empty bands raised by HSE06's shift. The index is at 633 nm, from ε∞ in a finite field, with that spectrum's dispersion. A defect's absorption can pull a cell's index below √ε∞.", "check_against_measurements": {"summary": "Against measurements on deposited films, at their measured densities, this method's mean error, and its root-mean-square error in a change, were: Young's modulus 15% high and 31% (9 cases, and 4 with no value); index 31% high and 76% (10 cases, and 7 with no value); dielectric constant κ 4% low and 23% (13 cases, and 1 with no value). Over amorphous materials of all sorts, they were 1% high and 2% for 50 bond lengths, and 1% high and 13% for 53 coordination numbers. The index did no better than predicting no change. No formation energy or thermal conductivity was compared.", "properties": {"Young's modulus": {"bar": "missed, with an error in a change of 31%, against a bar of 22% and 143% for predicting no change", "least_change_taken_as_resolved": "37%"}, "dielectric constant κ": {"bar": "missed, with an error in a change of 23%, against a bar of 15% and 40% for predicting no change", "least_change_taken_as_resolved": "27%"}, "mean bond length": {"bar": "missed, with an error in a change of 2.7% among films, against a bar of 2% and 22% for predicting no change", "least_change_taken_as_resolved": "4%"}, "mean coordination number": {"bar": "missed, with an error in a change of 13% (15% among films), against a bar of 10% and 69% for predicting no change", "least_change_taken_as_resolved": "17%"}}, "failed": {"refractive index": "an error in a change of 76%, against a bar of 3.5% and 18% for predicting no change"}}, "atoms_in_the_cell": {"B": 77, "N": 23}, "density_g_per_cm3": 2.169, "youngs_modulus_gpa": 232.15, "mean_coordination": 4.44, "mean_bond_length_angstrom": 1.686, "formation_energy_ev_per_atom": -0.2, "pressure_gpa": -1.862, "bulk_modulus_gpa": 142.604, "shear_modulus_gpa": 94.471, "hse06_gap_between_levels_at_gamma_ev": 0.751, "failures": ["It gave no response to a field. Its Born charges missed their sum rule by over 0.1 e an atom, as a stalled run's can, and it is left out."], "structure_from_the_learned_potential": {"cubic_cell_side_angstrom": 9.597, "positions_angstrom": {"B": [[6.425, 0.489, 0.462], [9.243, 0.313, 8.112], [3.805, 5.155, 1.684], [4.656, 2.24, 7.216], [9.435, 6.094, 5.938], [8.062, 6.743, 3.495], [9.008, 0.419, 3.471], [5.189, 5.414, 9.136], [4.101, 5.173, 4.036], [8.266, 8.673, 9.061], [0.879, 2.969, 3.021], [7.691, 2.924, 2.993], [3.682, 0.643, 5.597], [4.284, 8.639, 3.987], [1.396, 0.449, 0.898], [1.875, 5.793, 8.502], [3.167, 3.832, 9.373], [9.037, 3.765, 3.731], [1.382, 5.706, 1.646], [7.429, 5.952, 8.516], [9.049, 5.46, 4.319], [8.862, 4.978, 0.955], [4.546, 9.165, 1.655], [3.603, 2.953, 5.009], [8.345, 8.625, 7.231], [2.209, 3.931, 3.12], [1.324, 7.022, 5.96], [9.59, 6.55, 1.572], [2.248, 8.435, 4.968], [1.36, 0.329, 8.627], [7.395, 5.814, 1.339], [6.65, 8.127, 6.979], [8.601, 7.134, 8.356], [4.385, 1.75, 0.021], [1.769, 8.532, 0.171], [4.025, 6.037, 6.774], [9.048, 4.482, 8.789], [3.941, 7.701, 7.806], [1.504, 6.788, 0.354], [8.123, 1.798, 4.234], [5.222, 4.429, 6.273], [9.501, 7.589, 0.257], [8.979, 3.534, 1.973], [1.163, 1.212, 2.874], [2.785, 8.841, 8.338], [6.664, 2.364, 8.821], [9.453, 0.637, 1.748], [2.55, 6.721, 7.152], [6.156, 7.666, 0.515], [0.177, 6.797, 3.265], [0.057, 9.33, 0.195], [8.296, 1.955, 1.4], [0.86, 3.424, 8.688], [7.433, 3.351, 4.549], [9.279, 5.649, 7.506], [8.051, 2.344, 5.881], [0.41, 1.907, 6.086], [6.991, 3.89, 6.179], [7.514, 2.91, 7.48], [8.821, 8.288, 4.11], [0.968, 6.115, 4.63], [6.554, 5.596, 6.99], [2.79, 7.244, 8.917], [0.87, 7.923, 4.481], [4.352, 9.367, 7.689], [0.508, 2.238, 1.42], [7.846, 4.606, 7.547], [0.762, 1.739, 7.777], [2.872, 0.922, 3.328], [9.285, 7.884, 5.886], [0.333, 1.89, 4.388], [1.695, 1.94, 9.576], [8.034, 6.86, 5.188], [0.239, 6.129, 8.958], [5.514, 6.915, 2.678], [8.725, 1.704, 7.248], [5.562, 6.805, 5.1]], "N": [[5.317, 7.682, 4.002], [2.043, 4.33, 8.682], [2.39, 4.841, 2.014], [3.828, 9.464, 2.892], [3.115, 2.429, 0.089], [5.261, 2.344, 8.574], [4.959, 0.607, 0.695], [3.228, 4.025, 4.123], [4.248, 0.938, 6.854], [4.38, 3.238, 6.217], [6.991, 6.447, 2.517], [6.42, 6.165, 0.062], [5.112, 5.42, 7.608], [4.206, 4.792, 0.332], [5.325, 8.332, 7.582], [5.134, 7.858, 1.498], [4.677, 5.647, 5.336], [6.703, 6.848, 6.034], [7.214, 1.728, 0.417], [3.333, 1.594, 4.607], [6.977, 8.788, 0.182], [4.535, 5.692, 2.788], [3.507, 8.827, 5.241]]}}, "structure_relaxed_by_dft": {"cubic_cell_side_angstrom": 9.597, "positions_angstrom": {"B": [[6.41, 0.479, 0.487], [9.197, 0.286, 8.167], [3.775, 5.138, 1.679], [4.663, 2.232, 7.207], [9.577, 6.147, 5.913], [8.051, 6.745, 3.508], [8.663, 0.264, 3.374], [5.172, 5.396, 9.145], [4.052, 5.186, 4.046], [8.266, 8.645, 9.079], [0.859, 2.926, 3.013], [7.994, 2.814, 3.092], [3.665, 0.652, 5.576], [4.297, 8.639, 3.998], [1.399, 0.422, 0.928], [1.838, 5.744, 8.404], [3.177, 3.805, 9.358], [9.127, 4.001, 3.713], [1.284, 5.514, 1.495], [7.477, 5.916, 8.663], [9.132, 5.608, 4.253], [8.905, 5.031, 1.015], [4.52, 9.148, 1.669], [3.578, 2.949, 5.002], [8.321, 8.59, 7.263], [2.197, 3.895, 3.096], [1.345, 7.229, 5.977], [0.109, 6.65, 1.567], [2.232, 8.491, 5.046], [1.394, 0.316, 8.634], [7.397, 5.816, 1.353], [6.679, 8.092, 7.005], [8.574, 7.1, 8.311], [4.372, 1.715, 0.017], [1.74, 8.49, 0.16], [4.026, 6.012, 6.781], [9.08, 4.453, 8.757], [4.022, 7.694, 7.989], [1.477, 6.746, 0.323], [7.895, 1.566, 4.232], [5.261, 4.407, 6.255], [9.543, 7.602, 0.215], [9.048, 3.559, 1.928], [1.246, 1.217, 2.668], [2.713, 8.759, 8.277], [6.648, 2.391, 8.836], [9.434, 0.608, 1.791], [2.598, 6.83, 7.191], [6.151, 7.66, 0.548], [0.173, 6.96, 3.23], [0.053, 9.318, 0.188], [8.304, 1.943, 1.39], [0.873, 3.418, 8.757], [7.817, 3.299, 4.667], [9.436, 5.61, 7.444], [8.055, 2.08, 5.887], [0.257, 1.98, 6.117], [7.099, 3.911, 6.192], [7.512, 2.879, 7.501], [8.75, 8.303, 4.076], [1.008, 6.412, 4.565], [6.589, 5.511, 6.921], [2.83, 7.253, 9.008], [0.805, 8.233, 4.461], [4.363, 9.339, 7.584], [0.486, 2.225, 1.374], [7.892, 4.607, 7.572], [0.763, 1.59, 7.68], [2.837, 0.891, 3.332], [9.263, 7.937, 5.945], [9.537, 2.455, 4.538], [1.682, 1.928, 9.521], [8.054, 6.858, 5.195], [0.243, 6.161, 8.88], [5.486, 6.912, 2.689], [8.7, 1.682, 7.307], [5.571, 6.807, 5.106]], "N": [[5.339, 7.688, 4.016], [2.055, 4.289, 8.632], [2.362, 4.77, 1.96], [3.807, 9.446, 2.902], [3.103, 2.398, 0.073], [5.247, 2.3, 8.57], [4.94, 0.58, 0.699], [3.194, 4.03, 4.125], [4.214, 0.946, 6.842], [4.416, 3.226, 6.183], [6.982, 6.431, 2.535], [6.393, 6.146, 0.098], [5.132, 5.409, 7.615], [4.208, 4.749, 0.339], [5.362, 8.337, 7.598], [5.126, 7.848, 1.52], [4.65, 5.657, 5.359], [6.732, 6.805, 6.042], [7.177, 1.74, 0.458], [3.287, 1.593, 4.595], [6.986, 8.778, 0.212], [4.487, 5.698, 2.797], [3.55, 8.812, 5.273]]}}, "run_times": ["melt and quenches on learned NEPs in LAMMPS, and an anneal on PET-MAD-S 1.6, 6 runs (100 atoms): 3,589 to 3,844 s each on 4 vCPUs (AMD EPYC).", "r²SCAN+rVV10 relaxation in VASP, 6 runs (100 atoms): 302 to 1,402 s each on 16 vCPUs (AMD EPYC, Intel Xeon).", "r²SCAN response to a field in VASP, 3 runs (100 atoms): 595 to 2,647 s each on 16 vCPUs (AMD EPYC).", "a step, with no result: 2,351 s on 16 vCPUs (AMD EPYC).", "r²SCAN+rVV10 elastic constants in VASP, 5 runs (100 atoms): 580 to 1,482 s each on 16 vCPUs (AMD EPYC, Intel Xeon).", "HSE06 levels in VASP, 4 runs (100 atoms): 34 to 73 s each on 16 vCPUs (AMD EPYC, Intel Xeon).", "r²SCAN optical spectrum in VASP, 4 runs (100 atoms): 137 to 142 s each on 16 vCPUs (AMD EPYC).", "r²SCAN response to a field in VASP, with no result: 2,673 s on 16 vCPUs (Intel Xeon).", "r²SCAN+rVV10 force constants in VASP, with no result: 221 s on 16 vCPUs (Intel Xeon).", "r²SCAN+rVV10 force constants in VASP (100 atoms): 392 s on 16 vCPUs (AMD EPYC).", "r²SCAN+rVV10 elastic constants in VASP, with no result: 230 s on 16 vCPUs (AMD EPYC)."]}